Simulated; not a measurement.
{"material": "AlN with Cr on 8.33% of the cation sites, stress-free", "wanted": "its permittivity, stiffness and piezoelectric constants", "series": ["AlN with 4 X on cation sites, in a cell of 48 formula units, stress-free: the element X changes", "AlN with n Cr on cation sites, in a cell of 48 formula units, stress-free: the number n changes"], "method": "Plane-wave PAW DFT in our DFT code, at 0 K, in a neutral periodic cell of 48 formula units, Al44Cr4N48, with a smooth cutoff centred at 570 eV (510 in HSE06). Structures were searched with the learned potential PET-MAD, and relaxed on the forces of r²SCAN+rVV10. The cations are in one fixed quasi-random arrangement. The cell's a and c are relaxed, and it keeps its hexagonal shape. The moments of Cr start high and parallel, and there is no Hubbard U. Values in r²SCAN, PBEsol, LDA and HSE06 are each relaxed again in that functional, on its own lattice. Gaps are between the last filled and the first empty level on four k-points that include Γ, after a search for lower electronic states. Optical permittivities and Born charges are by perturbation theory, on k-points that our DFT code refines. The ions' harmonic response, the stiffness and the Berry phases are by finite differences on the k-point (¼, ¼, ¼), and in HSE06 on those four points.", "definitions": "Permittivities are relative and at fixed strain, stiffnesses are at fixed field, and piezoelectric constants are the proper ones. All are those of one domain, with no part from moving walls, hopping defects or a change of phase. Axis 3 is c, from a cation to the anion that it bonds along c, and the tensors are averaged about it. d33f = e33/C33 and e31f = e31 − e33·C13/C33 are a clamped film's, kt² = e33²/(e33² + ε₀·ε33·C33), and the sound speed is the longitudinal one at open circuit. The effective polar frequency is that at which one vibration with all the Born charges' strength would give the ions' part of the permittivity. The shifts are means along axis 3, for a field or a strain along it, and linearity is tested only there. Coordinations are Hoppe's effective ones.", "known_errors": ["Mean errors of r²SCAN+rVV10 against measurements at room temperature, with marks that were set beforehand: undoped wurtzites' stiffness, 5% on 15 values (mark 10%); undoped wurtzites' piezoelectric constants, 17% on 6 values (mark 20%); undoped wurtzites' static permittivity, 8% on 5 values (mark 15%); AlScN's stiffness, 5% on 14 values (mark 10%) and 8% on 6 changes with doping (mark 50%); AlScN's piezoelectric constants e, 10% on 11 values (mark 20%) and 22% on 2 changes with doping (mark 50%); AlScN's piezoelectric constants d, 13% on 7 values (mark 30%); d33 in wurtzite alloys other than AlScN, 57% on 4 values (mark 30%), which misses; their gain in d33, 37% on 6 changes with doping (mark 50%); AlN alloys' coupling, 36% on 7 values (mark 30%) and 65% on 2 changes with doping (mark 50%), which misses; AlN alloys' sound speed, 6% on 5 values (mark 7%) and 20% on 3 changes with doping (mark 50%); AlN alloys' static permittivity, 19% on 8 values (mark 20%); wurtzites' optical permittivity, 12% on 11 values (mark 10%) and 37% on 5 changes with doping (mark 50%), which misses.", "For AlN and its alloys alone, the sizes were off by these amounts: static permittivity −35 to +15% (9 values); constants e −13 to +24% (14 values); constants d −22 to +28% (9 values); coupling −4 to +94% (7 values); stiffness −16 to +14% (19 values); optical permittivity −6 to −3% (3 values).", "Most alloys' measured values are films' or resonators', and laboratories differ by up to about half, so that error may not all be the method's. Strained films, GaN's piezoelectric constants and hosts other than AlN, GaN and ZnO weren't checked against measurements.", "Against denser k-meshes, in three alloys, the semilocal permittivities, stiffnesses and e33 moved by 0.2% at most, and the shears' e by under 2%.", "In 8 polar cells VASP, along our DFT code's patterns of shifts, differed on average by 12.6% in the ions' part of ε33, 1.2% in e33 and 0.3% in C33.", "In 12 nitride alloys, the standard deviation between two or three quasi-random arrangements was 0 to 8% in e33, 1 to 12% in d33f and 0 to 5% in ε33."], "doubts": ["Some of these results are doubtful; see the notes after them."], "phases": {"wurtzite": {"static_permittivity_33": {"r²SCAN+rVV10": 10.17, "r²SCAN": 10.18, "HSE06": 9.88}, "static_permittivity_11": {"r²SCAN+rVV10": 9.17, "r²SCAN": 8.91, "HSE06": 8.32}, "optical_permittivity_33": {"r²SCAN+rVV10": 5.03, "r²SCAN": 5.01, "HSE06": 4.69}, "optical_permittivity_11": {"r²SCAN+rVV10": 4.75, "r²SCAN": 4.72, "HSE06": 4.44}, "e33_C_per_m2": {"HSE06": 1.81}, "e31_C_per_m2": {"HSE06": -0.61}, "e15_C_per_m2": {"HSE06": -0.22}, "d33_pm_per_V": {"HSE06": 7.7}, "d31_pm_per_V": {"HSE06": -2.9}, "d15_pm_per_V": {"HSE06": -1.9}, "d33f_pm_per_V": {"HSE06": 5.52}, "e31f_C_per_m2": {"HSE06": -1.28}, "thickness_coupling_kt2_percent": {"HSE06": 10.3}, "C33_GPa": {"HSE06": 328}, "C11_GPa": {"HSE06": 344}, "C12_GPa": {"HSE06": 190}, "C13_GPa": {"HSE06": 122}, "C44_GPa": {"HSE06": 116}, "sound_speed_along_c_km_per_s": {"HSE06": 10.35}, "gap_eV": {"r²SCAN+rVV10": 0.79, "r²SCAN": 0.79, "PBEsol": 0.03, "LDA": 0.0, "HSE06": 2.23}, "lattice_constants_A": {"r²SCAN+rVV10": [3.126, 4.953], "r²SCAN": [3.129, 4.96], "PBEsol": [3.128, 4.972], "LDA": [3.102, 4.937], "HSE06": [3.127, 4.947]}, "no_value": {"r²SCAN+rVV10": "It's unstable against some strain, so nothing that rests on its stiffness is given.", "r²SCAN": "It's unstable against some strain, so nothing that rests on its stiffness is given.", "PBEsol": "Its gap is under 0.3 eV, so no response was calculated.", "LDA": "Its gap is under 0.3 eV, so no response was calculated."}, "what_explains_them_in_r²SCAN+rVV10": {"c_over_a": 1.585, "mean_u": 0.3844, "least_and_most_buckling_of_a_column_A": [0.51, 0.59], "volume_per_cation_site_A3": 20.95, "density_g_per_cm3": 3.414, "by_element": {"Al": {"coordination": 4.0, "bond_A": 1.89, "bader_charge_e": 2.5, "born_charge_11_33_e": [2.58, 2.73], "shift_against_N_pm_per_MV_per_cm": 0.21}, "Cr": {"coordination": 4.0, "bond_A": 1.967, "bader_charge_e": 1.58, "born_charge_11_33_e": [2.29, 2.22], "shift_against_N_pm_per_MV_per_cm": 0.26}, "N": {"coordination": 4.0, "bond_A": 1.895, "bader_charge_e": -2.42, "born_charge_11_33_e": [-2.56, -2.69]}}, "moment_muB": 12.0, "effective_polar_frequency_11_33_per_cm": [616, 604], "ions'_part_of_the_permittivity_33": {"linear": 5.14, "between fields of ±1 MV/cm": 5.13}}}}, "changes": {"from": "AlN, stress-free", "the wurtzite phase's static permittivity along c": {"r²SCAN+rVV10": 1.02, "r²SCAN": 1.01, "HSE06": 0.73, "methods_agree_on_the_sign": "yes"}, "the wurtzite phase's e33, in C/m²": {"HSE06": 0.28, "methods_agree_on_the_sign": "only one method"}, "the wurtzite phase's d33 with its plane clamped, in pm/V": {"HSE06": 1.5, "methods_agree_on_the_sign": "only one method"}, "the wurtzite phase's thickness coupling kt², in %": {"HSE06": 3.2, "methods_agree_on_the_sign": "only one method"}, "the wurtzite phase's C33, in GPa": {"HSE06": -53, "methods_agree_on_the_sign": "only one method"}}, "r²SCAN+rVV10_structure_of_the_wurtzite_phase": {"cell_A": [[9.377, 0.0, 0.0], [0.0, 10.827, 0.0], [0.0, 0.0, 9.905]], "fractional_positions": {"Al": "0.9999 0.0013 0.0004; 0.1656 0.2503 0.9998; 0.9998 0.1677 0.2509; 0.1639 0.4170 0.2495; 0.9987 0.0023 0.5020; 0.1635 0.2509 0.5017; 0.9982 0.1676 0.7508; 0.1647 0.4163 0.7506; 0.9994 0.5007 0.0002; 0.1665 0.7498 0.0000; 0.0018 0.6677 0.2515; 0.1642 0.9163 0.2497; 0.9986 0.5016 0.5018; 0.1642 0.7510 0.5022; 0.9997 0.6670 0.7505; 0.1649 0.9169 0.7506; 0.3330 0.9994 0.0025; 0.4987 0.2490 0.9990; 0.3307 0.1677 0.2492; 0.4997 0.4125 0.2525; 0.5007 0.2441 0.5016; 0.3296 0.1633 0.7507; 0.3340 0.4995 0.0005; 0.4987 0.7506 0.9991; 0.3326 0.6675 0.2504; 0.5034 0.9161 0.2506; 0.5035 0.7484 0.5008; 0.3332 0.6693 0.7497; 0.5002 0.9170 0.7494; 0.6669 0.0000 0.0002; 0.8326 0.2500 0.0009; 0.6660 0.1662 0.2500; 0.8335 0.4149 0.2509; 0.6703 0.9990 0.5019; 0.8319 0.2503 0.5005; 0.6664 0.1645 0.7518; 0.8344 0.4173 0.7515; 0.6658 0.4977 0.9986; 0.8362 0.7526 0.0008; 0.8354 0.9204 0.2518; 0.6719 0.5004 0.5006; 0.8338 0.7517 0.4999; 0.6691 0.6696 0.7533; 0.8344 0.9176 0.7508", "Cr": "0.3347 0.9982 0.4924; 0.5003 0.4151 0.7388; 0.3349 0.4995 0.4955; 0.6697 0.6655 0.2414", "N": "0.0011 0.0030 0.1913; 0.1650 0.2512 0.1909; 0.9983 0.1678 0.4425; 0.1590 0.4168 0.4406; 0.9996 0.0017 0.6933; 0.1650 0.2503 0.6930; 0.9990 0.1676 0.9418; 0.1668 0.4174 0.9424; 0.9982 0.5013 0.1915; 0.1671 0.7498 0.1912; 0.9994 0.6671 0.4428; 0.1572 0.9160 0.4407; 0.9998 0.5004 0.6931; 0.1655 0.7510 0.6932; 0.0001 0.6669 0.9418; 0.1665 0.9168 0.9431; 0.3334 0.9994 0.1968; 0.4980 0.2477 0.1916; 0.3288 0.1732 0.4400; 0.5105 0.4100 0.4465; 0.3316 0.9972 0.6922; 0.4965 0.2373 0.6913; 0.3314 0.1651 0.9431; 0.4993 0.4155 0.9409; 0.3335 0.4991 0.1958; 0.4945 0.7521 0.1895; 0.3314 0.6736 0.4416; 0.5120 0.9113 0.4410; 0.3265 0.5042 0.6887; 0.5016 0.7499 0.6931; 0.3331 0.6660 0.9414; 0.4995 0.9172 0.9419; 0.6677 0.0004 0.1912; 0.8330 0.2493 0.1923; 0.6674 0.1642 0.4416; 0.8350 0.4162 0.4420; 0.6679 0.9989 0.6931; 0.8311 0.2507 0.6924; 0.6663 0.1665 0.9428; 0.8337 0.4164 0.9424; 0.6634 0.4899 0.1902; 0.8428 0.7579 0.1914; 0.6690 0.6652 0.4411; 0.8352 0.9179 0.4428; 0.6755 0.5080 0.6918; 0.8345 0.7522 0.6925; 0.6680 0.6673 0.9476; 0.8338 0.9179 0.9417"}}, "notes_on_the_results": {"doubts": ["In r²SCAN+rVV10 and r²SCAN the wurtzite cell would deform if it were wholly free, so its permittivity is only that of a held cell."]}, "run_times": ["one phase's search with PET-MAD, and its r²SCAN+rVV10 relaxations in our DFT code (96 atoms): 1,674 s on 4 vCPUs (AMD EPYC).", "one phase's search with PET-MAD, and its r²SCAN+rVV10 relaxations in our DFT code (96 atoms): 829 s on 8 vCPUs (AMD EPYC).", "r²SCAN+rVV10 relaxations and responses to fields and strains, for 1 phase, in our DFT code (96 atoms): 8,033 s on 8 vCPUs (AMD EPYC).", "the phases relaxed again in r²SCAN, in our DFT code, with steps from PET-MAD (96 atoms): 175 s on 4 vCPUs (AMD EPYC).", "r²SCAN relaxations and responses to fields and strains, for 1 phase, in our DFT code (96 atoms): 6,062 s on 8 vCPUs (AMD EPYC).", "the phases relaxed again in PBEsol, in our DFT code, with steps from PET-MAD (96 atoms): 652 s on 4 vCPUs (AMD EPYC).", "PBEsol relaxations and responses to fields and strains, for 1 phase, in our DFT code (96 atoms): 87 s on 8 vCPUs (AMD EPYC).", "the phases relaxed again in LDA, in our DFT code, with steps from PET-MAD (96 atoms): 325 s on 4 vCPUs (AMD EPYC).", "LDA relaxations and responses to fields and strains, for 1 phase, in our DFT code (96 atoms): 104 s on 8 vCPUs (AMD EPYC).", "HSE06 relaxations and responses to fields and strains, for 1 phase, in our DFT code (96 atoms): 654 s on one H200."]}